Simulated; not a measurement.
{"formula": "Rh6GaAl5", "space_group": "Cmmm", "property": "Bader charges", "method": {"name": "r²SCAN, with Bader's analysis of the density", "program": "our DFT code", "known_error": "In our tests on over 100 crystals, our DFT code's and VASP's mean charges of an element differed by 0.01 e in the median, and by about 0.3 e at most, in perchlorates, where our DFT code's match a calculation with all the electrons."}, "notes": ["Sites are numbered by element in the order of the structure's list, and are given only where an element's atoms differ by 0.05 e or more.", "A Bader charge is not an oxidation state: in a salt it's usually smaller, and in an alloy it also counts how the atoms share the space.", "Our own script averages the atoms' charges, and gives any maximum of the density on a bond between two like atoms of a non-metal or metalloid to those atoms.", "Electrons between the atoms, as in an electride, count as an atom's unless the density has a maximum there."], "values": {"mean_charges_e": {"Rh": -1.84, "Ga": 0.61, "Al": 2.09}, "charges_of_unlike_sites_e": {"Rh1": -1.71, "Rh2": -1.9}, "mean_basin_volumes_Å3": {"Rh": 20.5, "Ga": 10.8, "Al": 5.0}}, "structure": {"cell": {"a": 4.219, "b": 12.656, "c": 5.957}, "sites": [["Rh", "4k", 0, 0, 0.2506], ["Rh", "8n", 0, 0.3331, 0.2504], ["Ga", "2b", 0.5, 0, 0], ["Al", "2c", 0.5, 0, 0.5], ["Al", "4i", 0, 0.1676, 0], ["Al", "4j", 0, 0.1669, 0.5]], "relaxed_in": "r²SCAN", "starting_structure": "a calculated one from the Alexandria database"}, "ground_state": {"method": "r²SCAN", "program": "our DFT code", "energy_above_hull_meV_per_atom": 1, "magnetic_order": "none"}, "run_times": {"this_property": ["Our DFT code, r²SCAN single point with Bader charges (12 atoms, 540 k-points): 35 s on 4 vCPUs (AMD EPYC)."]}}